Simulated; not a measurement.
{"formula": "ScAsO4", "space_group": "I4_1/amd", "property": "point defect", "of": {"defect": "Si on As's site"}, "method": {"name": "HSE06 supercell at one k-point, with the atoms held where r²SCAN left them after a search in PBEsol, and corrected for its size", "program": "VASP 6.6.1, with our DFT code for the band gap and the permittivities, and pydefect 0.10.1 for the correction", "known_error": "Only two deep acceptors' levels were checked, which were 0.06 and 0.13 eV deeper than measured; it binds localised holes less deeply than our study in r²SCAN, by up to 2 eV in the widest gaps."}, "notes": ["Charges from +1 to −1 were calculated, in a supercell of 72 atoms whose images lie 9.5 Å apart. There, at one mean-value k-point, away from Γ, VASP relaxed nine defect structures with PBEsol, and then, with r²SCAN, the best at each charge that the defect held. A relaxation stops, often at its first step in the second functional, once it is predicted to gain under 4 meV more in the first or 8 meV in the second, and that gain is counted. One that runs out of steps may have up to 50 meV left. The size correction (after Kumagai and Oba) uses a static permittivity of 11.9 to 14.4 by axis.", "This Si has no valence electron left to give once the defect's charge is −1, so at +1 the further holes are on the host's atoms. Only the nearest neighbours are listed, so longer bonds may be left out.", "The remaining notes are on the crystal's structure and ground state.", "The gap in r²SCAN is typically 20 to 30% too narrow, by our tests."], "caution": "Some of these results are doubtful; see the notes after them.", "structure": {"origin_choice": 2, "cell": {"a": 6.725, "c": 6.119}, "sites": [["Sc", "4a", 0, 0.75, 0.125], ["As", "4b", 0, 0.25, 0.375], ["O", "16h", 0, 0.0631, 0.1918]], "relaxed_in": "r²SCAN", "starting_structure": "a calculated one from the Materials Project"}, "values": {"host_band_gap_eV": 6.0, "stable_charges": [1, 0, -1], "further_charges_may_be_stable": true, "transition_levels": [{"charges": "+1/0", "above_valence_band_eV": 0.4, "below_conduction_band_eV": 5.6}, {"charges": "0/-1", "above_valence_band_eV": 1.0, "below_conduction_band_eV": 5.01}]}, "ground_state": {"method": "r²SCAN", "program": "our DFT code", "energy_above_hull_meV_per_atom": 0, "magnetic_order": "none"}, "notes_on_the_results": {"notes": ["VASP then ran HSE06 on four of the defect's structures and on the perfect cell, with the atoms held. Those are the states that were stable in r²SCAN or might become so, and the hybrid hasn't tested any other charge. The valence-band top is the perfect cell's highest level, moved by r²SCAN's step from its k-point to the true top, and the gap of 6.0 eV is HSE06's by our DFT code.", "As the Fermi level rises through the gap, the defect's charge goes from +1 to 0, then −1. (+1/0) lies 0.40 eV above the valence-band top and 5.60 eV below the conduction-band bottom. (0/−1) lies 1.00 eV above the valence-band top and 5.01 eV below the conduction-band bottom.", "Counting from the valence-band top, the study from r²SCAN's energies, in the same gap, has (0/−1) at 1.41 eV. That study's energy at a charge of 0 isn't plain r²SCAN's, whose self-interaction tends to spread a carrier. The trapped hole's energy is taken from its orbital, as calculated in the same structure without that carrier.", "At a charge of −1, it has 4 O at 1.63 Å, where As had 4 O at 1.68 Å. At a charge of 0, with one unpaired electron and 69% of the atoms' spin on one O, it has 4 O at 1.61 to 1.69 Å, where As had 4 O at 1.68 Å. At a charge of +1, it has 4 O at 1.55 to 1.66 Å, where As had 4 O at 1.68 Å, and lies 0.3 Å off the site.", "At a charge of +1, HSE06 leaves a force of 0.8 eV/Å, net of any in the perfect cell, on an atom, so that state might gain up to some tenths of an eV by relaxing. With self-interaction taken out, the study in r²SCAN traps a hole 1.41 eV from the valence-band top, at a charge of 0. Methods can differ by half an eV or more on such a carrier, even on one structure.", "No starting structure put a second hole into the first one's distortion, so a state with two may lie lower than any here, which would deepen its level or add one.", "In the study in r²SCAN, the last hole at a charge of +1 is bound hardly more deeply, if at all, than one that traps itself in the perfect crystal, which gains 0.54 eV with its self-interaction avoided. So it may belong or pass to the host, and that charge may not be stable. HSE06 often makes so wide a gap too narrow, by a few tenths of an eV or, in the widest, by over 2 eV, so levels may lie further from one edge or both than is given, and one just inside the true gap may be missed."]}, "run_times": {"this_property": ["Our DFT code, r²SCAN single point (12 atoms, 4×4×4 k-mesh): 9 s on 4 vCPUs (Intel Xeon Platinum 8488C).", "Our DFT code, HSE06 single point with band energies (12 atoms, 32 k-points, bands at 1 k-point): 15 s on 16 vCPUs (AMD EPYC).", "Our DFT code, r²SCAN single point with band energies (12 atoms, 5×5×5 k-mesh, bands at 4 k-points): 7 s on 4 vCPUs (AMD EPYC).", "Our DFT code, r²SCAN DFPT Γ-point phonons, permittivity and Born charges with their ground state (12 atoms, 4×4×4 k-mesh, further k-points of its own for the field's response): 42 s on 4 vCPUs (Intel Xeon 6975P-C).", "pydefect, finite-size charge corrections, 17 runs: 2 to 3 s each on 4 vCPUs, summing to 36 s.", "Its runs, timed or not, include those on the perfect crystal, and the semilocal search for the defect's structures."]}}